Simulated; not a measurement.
{"formula": "SrAl2SiO3N2", "space_group": "P2_12_12_1", "property": "Seebeck coefficient against doping and temperature", "of": {"carriers": "holes"}, "method": {"name": "Boltzmann equation at a constant relaxation time, on HSE06's bands with spin–orbit coupling, as our own script fitted them to its levels and r²SCAN's", "program": "The DFT code and BoltzTraP2 26.3.1", "known_error": "In our only tests with gaps over 1 eV in r²SCAN, on three oxides and TiCoSb, whose gaps reach 2.2 eV, it fell short of all 14 measured coefficients, typically by a third. Our checks add no k-points between the lines that a note describes, so a value can occasionally be off by several times what they show, above all where many bands cross near an edge, as in a supercell."}, "notes": ["Each mass is that of one parabolic band with as many holes and the same conductivity or Seebeck coefficient.", "While one sign of carrier conducts, the coefficient depends on how the relaxation time changes with energy, and not on its length. The second set of values has scattering in proportion to the density of states, which in doped crystals missed measurements by more, nearly always falling short, and sometimes had the wrong sign.", "Doping only moves the Fermi level in the static crystal's bands, which is crude at 10²¹ per cm³. Phonon drag and polarons are left out, and whether the crystal can be so doped or so heated isn't calculated.", "The remaining notes are on the crystal's structure and ground state.", "The gap in r²SCAN is typically 20 to 30% too narrow, by our tests."], "caution": "Some of these results are doubtful; see the notes after them.", "values": {"net_doping_per_cm3": [1e+18, 1e+19, 1e+20, 1e+21], "seebeck_coefficient_microvolt_per_K": {"300 K": [708, 510, 313, 122], "600 K": [772, 574, 375, 179], "900 K": [805, 606, 408, 210]}, "seebeck_coefficient_with_scattering_by_density_of_states_microvolt_per_K": {"300 K": [668, 470, 275, 104], "600 K": [746, 548, 350, 156], "900 K": [782, 584, 386, 188]}, "seebeck_coefficient_by_axis_microvolt_per_K": {"a": {"300 K": [722, 524, 327, 134], "600 K": [776, 577, 378, 179], "900 K": [801, 603, 404, 204]}, "b": {"300 K": [674, 476, 277, 71], "600 K": [734, 535, 337, 142], "900 K": [780, 581, 383, 189]}, "c": {"300 K": [681, 483, 289, 145], "600 K": [855, 657, 461, null], "900 K": [null, null, null, null]}}, "conductivity_over_relaxation_time_1e18_per_ohm_m_s": {"300 K": [0.0048, 0.048, 0.47, 4.0], "600 K": [0.0034, 0.034, 0.33, 3.0], "900 K": [0.0025, 0.025, 0.25, 2.3]}, "conductivity_over_relaxation_time_by_axis_1e18_per_ohm_m_s": {"a": {"300 K": [0.01, 0.1, 1.0, 9.3], "600 K": [0.0077, 0.077, 0.76, 7.0], "900 K": [0.0058, 0.058, 0.57, 5.3]}, "b": {"300 K": [0.0037, 0.037, 0.35, 2.4], "600 K": [0.0019, 0.019, 0.18, 1.4], "900 K": [0.0012, 0.012, 0.12, 1.0]}, "c": {"300 K": [0.0006, 0.0059, 0.056, 0.39], "600 K": [0.00054, 0.0054, 0.054, null], "900 K": [null, null, null, null]}}, "fermi_level_below_the_valence_band_top_eV": {"300 K": [-0.15, -0.09, -0.03, 0.04], "600 K": [-0.37, -0.25, -0.13, 0.01], "900 K": [-0.6, -0.42, -0.24, -0.05]}, "conductivity_mass_in_electron_masses": {"300 K": [5.9, 5.9, 6.0, 7.0], "600 K": [8.3, 8.4, 8.4, 9.4], "900 K": [11, 11, 11, 12]}, "seebeck_mass_in_electron_masses": {"300 K": [5.3, 5.3, 5.2, 4.6], "600 K": [4.3, 4.3, 4.3, 4.0], "900 K": [3.7, 3.7, 3.7, 3.5]}, "highest_power_factor_over_relaxation_time_1e10_W_per_m_K2_s": {"300 K": 7.0, "600 K": 9.6, "900 K": 10}, "doping_at_that_power_factor_per_cm3": {"300 K": 5e+20, "600 K": 9e+20, "900 K": 1e+21}, "seebeck_coefficient_at_that_power_factor_microvolt_per_K": {"300 K": 178, "600 K": 189, "900 K": 210}, "gap_of_these_bands_eV": 5.29}, "structure": {"cell": {"a": 4.934, "b": 8.066, "c": 11.311}, "sites": [["Sr", "4a", 0.0155, 0.0429, 0.164], ["Al", "4a", 0.0032, 0.1632, 0.8382], ["Al", "4a", 0.0143, 0.4715, 0.0427], ["Si", "4a", 0.0031, 0.2979, 0.5747], ["O", "4a", 0.0452, 0.3466, 0.9169], ["O", "4a", 0.1276, 0.2084, 0.6955], ["O", "4a", 0.1517, 0.3689, 0.1679], ["N", "4a", 0.169, 0.9804, 0.9044], ["N", "4a", 0.21, 0.6565, 0.9922]], "relaxed_in": "r²SCAN", "starting_structure": "a calculated one from the Materials Project"}, "ground_state": {"method": "r²SCAN", "program": "dft", "energy_above_hull_meV_per_atom": 3, "magnetic_order": "none"}, "notes_on_the_results": {"notes": ["The holes are so heavy that they may hop rather than move in bands, which the calculation assumes.", "The bands are r²SCAN's, corrected by a fit to HSE06's own levels at 36 k-points. Near the edges the fit misses a point that is left out of it by about 1 meV, on average.", "The bands have a gap of 5.29 eV, against a gap of 4.46 eV in r²SCAN with spin–orbit coupling.", "Within 0.3 eV of their top, the valence bands have maxima at Γ (one valley), at the zone-boundary point k = (0, 0, 0.5) (one valley, 0.02 eV lower), at Γ (one valley, 0.19 eV lower) and at the zone-boundary point k = (0, 0.5, 0.5) (one valley, 0.20 eV lower). Here k is in the reciprocal axes of the conventional cell. Valleys with a barrier of under 15 meV between them count as one. Where two bands cross, the interpolation can make the crossing look like a valley.", "The sums count the calculated bands' states within 1.2 eV of the band edges, with BoltzTraP2's limit on the Fermi function's argument (fd._FD_XMAX) set to 60. For the second set, our script finds the mean squared velocity at each energy in bins of 0.005 meV, on up to eight randomly shifted k-meshes.", "BoltzTraP2 interpolated the bands from 212 k-points that symmetry leaves distinct, and misses further points near the edges by about 1 meV. The crystal's lattice planes lie up to 11.3 Å apart, so each k-point near a band edge was put on a line of 12 across the zone, at right angles to those planes. As a check, the sums were repeated with lines of half as many, and with a Fourier series that is smoother from one line to the next, each time with other random shifts. That changes the given tables of Seebeck coefficients and conductivities by 5% or less, with a coefficient's size taken as at least 86 μV/K and at most 500. Any that it changes by over 5%, or doesn't give, is null, as is an axis's coefficient wherever its conductivity is. So is any mass or power factor that rests on one, or itself changes by over 10%, or whose best doping isn't settled.", "The values without an axis are for grains of all orientations side by side. It can conduct under 5% as well along c as it does at best, so the coefficient there is of little use.", "The highest power factor is sought among the dopings of 10¹⁷ to 10²¹ per cm³ that give the coefficient the carriers' own sign, and leave the Fermi level within 0.5 eV of the gap. At 900 K it is still rising at one of those limits."]}, "run_times": {"this_property": ["r²SCAN+SOC single point with band energies, 4 runs (36 atoms, 24 k-points): from 30 s (bands at 6 k-points) to 78 s (bands at 47 k-points) on 16 vCPUs (AMD EPYC), summing to 3.6 min.", "Gaussian-process model of a hybrid's correction to the bands, 3 runs: 1 to 2 s each on 4 vCPUs (Intel Xeon), summing to 4 s.", "HSE06+SOC single point with band energies, 3 runs (36 atoms, 8 k-points, light settings): from 2.5 min (bands at 9 k-points) to 3.1 min (bands at 12 k-points) on 32 vCPUs (AMD EPYC), summing to 8.1 min.", "r²SCAN+SOC single point with band energies, 2 runs (36 atoms, 24 k-points, bands at 69 k-points): 2.4 to 5.1 min each on 16 vCPUs (Intel Xeon).", "BoltzTraP2, band interpolation and Boltzmann transport, 3 runs (36 atoms, 24 bands): from 18 s (151 irreducible k-points) to 23 s (212 irreducible k-points) on 4 vCPUs (Intel Xeon), summing to 64 s.", "BoltzTraP2, band interpolation and search for valleys (36 atoms, 24 bands, 80 irreducible k-points): 3 s on 4 vCPUs (Intel Xeon).", "Together these used 7.3 vCPU-hours."]}}